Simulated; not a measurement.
{"material": "amorphous Sb₃₄Ge₂₇Se₃₉", "family": "selector and phase-change alloys", "design": {"base": "Se", "second": "Ge", "second_percent": 27, "third": "Sb", "third_percent": 34, "fourth": null, "fourth_percent": 0}, "nominal_atomic_percent": {"Ge": 27.0, "Sb": 34.0, "Se": 39.0}, "method": "A learned potential (a NEP) cooled 6 melts of about 100 atoms (starting temperature 1200 K) at 0.7 K/ps, under 0.3 GPa, and another, PET-MAD, annealed them. r²SCAN+rVV10 then relaxed each glass's atoms and volume at 0 K. The melts were cooled under a load, which was chosen to bring six trial glasses near their measured densities. So fast a quench leaves more disorder than a real glass has, and the composition may really crystallise or unmix. The cells were relaxed in r²SCAN+rVV10 at one k-point, without spin, first by VASP and then more tightly by our DFT code, which moved a cell's atoms by up to 0.79 Å. The density, the neighbours, the spectrum and HSE06's levels are our DFT code's, of the cells as it left them. The moduli, the formation energy and any dielectric constant are VASP's, of the cells as VASP had left them. A cell counts as relaxed if no force is over 0.15 eV/Å. A learned potential proposes how the ions follow a strain or a field, and directions in which it slides are pinned. That can leave one cell's modulus a fifth too high. The moduli are Voigt's averages, an upper bound. Neighbours are counted within 0.4 Å of the sum of their covalent radii but not across four-membered rings, and their means are over the atoms. The mean bond length averages each kind of bond's median. The formation energy is from the elements' crystals and molecules, whose runs had their own cutoff and k-meshes, with no correction. The electrons' responses are plain r²SCAN's. The spectrum is our DFT code's, of independent electrons on a 2×2×2 mesh, with the empty bands raised by HSE06's shift. Tauc's line is fitted where α is 100,000 to 400,000 per cm. The index is at 1550 nm, from that spectrum alone. The index leaves out the defects' absorption, below the Tauc gap or under 0.25 eV in r²SCAN. A nearly gapless cell's index can be a fifth from the others'. In plain r²SCAN the mean gap of the cells is 0.58 eV at Γ, but 0.29 eV on the spectrum's mesh, so a gap at Γ can overstate a cell's band gap.", "check_against_measurements": {"summary": "Against measurements on chalcogenide films and glasses, this method's mean error, and its root-mean-square error in a change, were: density 3% low and 4% (32 cases, and 1 with no value); Young's modulus 14% low and 20% (32 cases); index 7% high and 11% (18 cases); dielectric constant κ 4% high and 24% (8 cases, and 2 with no value); Tauc gap 22% low and 29% (27 cases). Over amorphous materials of all sorts, they were 1% high and 2% for 50 bond lengths, and 1% high and 13% for 53 coordination numbers. Between like materials the Tauc gap did no better than predicting no change. There were too few cases to judge dielectric constant κ. No formation energy or thermal conductivity was compared. The check didn't have our DFT code's relaxation, spectra and levels, so the errors with those are untested.", "properties": {"density": {"bar": "met", "least_change_taken_as_resolved": "10%"}, "Young's modulus": {"bar": "missed, with an error in a change of 20%, against a bar of 13% and 44% for predicting no change", "least_change_taken_as_resolved": "22%"}, "refractive index": {"bar": "missed, with an error in a change of 11%, against a bar of 3.5% and 22% for predicting no change", "least_change_taken_as_resolved": "13%"}, "mean bond length": {"bar": "missed, with an error in a change of 2.7% among films, against a bar of 2% and 22% for predicting no change", "least_change_taken_as_resolved": "4%"}, "mean coordination number": {"bar": "missed, with an error in a change of 13% (15% among films), against a bar of 10% and 69% for predicting no change", "least_change_taken_as_resolved": "17%"}}, "failed": {"Tauc gap, between like materials": "an error in a change of 29%, against a bar of 9% and 24% for predicting no change"}}, "density_g_per_cm3": {"mean": 5.245, "standard_error": 0.016, "cells": 6}, "youngs_modulus_gpa": null, "refractive_index": null, "tauc_gap_ev": {"mean": 0.593, "standard_error": 0.037, "cells": 6}, "mean_coordination": {"mean": 2.937, "standard_error": 0.011, "cells": 6}, "mean_bond_length_angstrom": {"mean": 2.603, "standard_error": 0.004, "cells": 6}, "formation_energy_ev_per_atom": {"mean": -0.058, "standard_error": 0.002, "cells": 6}, "reuss_lower_bound_on_youngs_modulus_gpa": null, "neighbours": {"Ge": {"Ge": {"number": 0.765, "median_distance_angstrom": 2.504}, "Sb": {"number": 1.025, "median_distance_angstrom": 2.704}, "Se": {"number": 2.043, "median_distance_angstrom": 2.419}}, "Sb": {"Ge": {"number": 0.814, "median_distance_angstrom": 2.704}, "Sb": {"number": 1.441, "median_distance_angstrom": 2.903}, "Se": {"number": 0.858, "median_distance_angstrom": 2.64}}, "Se": {"Ge": {"number": 1.415, "median_distance_angstrom": 2.419}, "Sb": {"number": 0.748, "median_distance_angstrom": 2.64}}}, "spectrum": {"note": "Near and below the gap it includes the defect states that so fast a quench leaves. There one cell's transition can dominate, and so coarse a mesh can exaggerate it. Points that those lowest transitions dominate are left out.", "photon_energy_ev": [0.1, 1.1, 1.6, 2.1, 2.6, 3.1, 3.6], "epsilon_2": [0.0, 6.237, 9.267, 11.641, 13.634, 14.383, 14.299]}, "each_cells_hse06_gap_between_levels_at_gamma_ev": [0.631, 0.626, 0.874, 0.893, 0.849, 0.947], "hse06_shift_of_the_spectrum_ev": 0.28, "each_cells_refractive_index": [null, null, 4.298, null, 4.15, 4.2], "notes_on_the_results": {"why_null": "Values of refractive_index and each_cells_refractive_index that aren't known to be sound are left out. Values of youngs_modulus_gpa and reuss_lower_bound_on_youngs_modulus_gpa that aren't known to be sound are left out.", "remarks": ["Cell 1 gave no response to a field. As VASP had left it, its gap in r²SCAN is under 0.25 eV on the spectrum's finer mesh, which is too narrow for a finite field, and its response is left out.", "Cell 2 gave no response to a field. As VASP had left it, its gap in r²SCAN is under 0.25 eV on the spectrum's finer mesh, which is too narrow for a finite field, and its response is left out.", "Cell 3 gave no response to a field. The electrons didn't reach self-consistency.", "Cell 4 gave no response to a field. As VASP had left it, its gap in r²SCAN is under 0.25 eV on the spectrum's finer mesh, which is too narrow for a finite field, and its response is left out.", "HSE06's highest filled and lowest empty levels at Γ may be a defect's.", "HSE06's shift is how much further apart it puts the six levels on each side of the gap, on average, than r²SCAN does.", "Tauc's line is fitted to the cells' mean r²SCAN spectrum of independent electrons, raised by HSE06's shift, where α is 100,000 to 400,000 cm⁻¹.", "The cells that have a spectrum have a mean density of 5.245 g/cm³."]}, "run_times": ["melt and quench on a learned NEP in LAMMPS, and an anneal on PET-MAD-S 1.6, 6 runs (100 atoms): 774 to 1,501 s each on 4 vCPUs (AMD EPYC, Intel Xeon).", "r²SCAN+rVV10 relaxation in our DFT code, 6 runs (100 atoms): 95 to 303 s each on 8 vCPUs (AMD EPYC, Intel Xeon).", "r²SCAN optical spectrum and HSE06 levels in our DFT code, 6 runs (100 atoms): 122 to 173 s each on 16 vCPUs (AMD EPYC, Intel Xeon)."]}